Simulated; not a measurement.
{"formula": "Ho2Zn(SO4)2(TeO3)2", "space_group": "P-1", "property": "surface energy and band edges", "of": {"face": "(0 0 1)", "termination": "half a plane of Zn, with O at 0.48 Å beneath it as cut"}, "method": {"name": "r²SCAN on a slab, with HSE06 for the band edges that are marked so", "program": "our DFT code", "known_error": "In our tests on ten faces, ionisation energies were on average 0.4 eV off in HSE06 and 0.8 in r²SCAN, and up to 1.1 and 1.7 too low (MgO), and seven faces' affinities 0.3 and 0.4 eV off on average, and up to 0.9 and 1.2; the surface energy is untested."}, "notes": ["The band edges are the crystal's own, and leave out the face's states in the gap.", "The cut leaves half of one plane on each side, and a face that ends in a whole plane can have very different values.", "The cut breaks 7.4 Zn–O (2.02 to 2.13 Å) bonds per nm², for the two new faces together.", "The band edges leave out the 4f levels of Ho, which may really lie in the gap and set the ionisation energy or the affinity.", "The slab is bare and stoichiometric. A learned potential (PET-OMat) chose its cut and starting positions, from which r²SCAN relaxed it, with its middle held. A reconstruction may have been missed.", "The values leave out spin–orbit coupling.", "The remaining notes are on the crystal's structure and ground state.", "Ho is calculated as trivalent, with its 4f electrons held in the core, so their moment and levels are left out. Its PAW file is pslibrary's, regenerated with an added f projector that was set by agreement with VASP.", "The gap in r²SCAN is usually too narrow, but the 4f levels that are left out, above all Pr's and Tb's, can really lie inside a wide gap, and make the real one narrower still.", "The ground state's values with spin–orbit coupling are our DFT code's without it, plus the changes that VASP finds in r²SCAN, since our DFT code can't add it with our PAW files that hold 4f electrons in the core."], "structure": {"cell": {"a": 5.232, "b": 7.776, "c": 8.055, "alpha": 64.27, "beta": 73.24, "gamma": 85.44}, "sites": [["Ho", "2i", 0.0775, 0.2518, 0.5177], ["Zn", "1a", 0, 0, 0], ["Te", "2i", 0.4847, 0.7255, 0.1625], ["S", "2i", 0.2408, 0.7538, 0.7483], ["O", "2i", 0.1092, 0.5913, 0.751], ["O", "2i", 0.1336, 0.77, 0.9304], ["O", "2i", 0.1785, 0.9249, 0.5865], ["O", "2i", 0.2479, 0.5593, 0.3958], ["O", "2i", 0.2487, 0.923, 0.1686], ["O", "2i", 0.2783, 0.1943, 0.7459], ["O", "2i", 0.4686, 0.2672, 0.2871]], "relaxed_in": "r²SCAN", "starting_structure": "a calculated one from the Materials Project", "slab": {"atoms": 126, "thickness_A": 20.9, "surface_cell": {"a": 7.78, "b": 10.46, "gamma": 94.6}}}, "values": {"surface_energy_J_per_m2": 0.61, "ionisation_energy_eV": 6.52, "electron_affinity_eV": 1.93, "ionisation_energy_hse06_eV": 7.37, "electron_affinity_hse06_eV": 1.55, "gap_at_face_eV": 3.82, "empty_surface_states_below_conduction_bottom_eV": 0.77, "tensile_surface_stress_averaged_over_directions_N_per_m": -0.1, "outer_atoms_move_out_from_slab_middle_A": {"Zn": -0.58}}, "ground_state": {"method": "r²SCAN", "program": "our DFT code", "energy_above_hull_meV_per_atom": 0, "magnetic_order_without_4f_moments": "none"}, "notes_on_the_results": {"notes": ["Another cut of this face gives 0.76 J/m²."]}, "run_times": {"this_property": ["The learned potential PET-OMat, first guess at the structure, which DFT may not use (21 atoms): 10 s on 4 vCPUs (AMD EPYC).", "The learned potential PET-OMat, screening and relaxations of candidate slabs, 4 runs: from 3.8 min (at most 128 atoms, 1 face) to 12 min (at most 128 atoms, 14 faces) on 16 vCPUs, summing to 24 min.", "Our DFT code, r²SCAN relaxation in a fixed cell, 8 runs (cell with vacuum): from 31 s (42 atoms, 8 k-points, 7 steps) to 1.7 min (126 atoms, 6 k-points, 8 steps) on 16 vCPUs (AMD EPYC), summing to 6.9 min.", "Our DFT code, r²SCAN single point, 13 runs: from 11 s (42 atoms, 6 k-points, cell with vacuum) to 68 s (126 atoms, 6 k-points, cell with vacuum) on 16 vCPUs (AMD EPYC), summing to 5.5 min.", "Our DFT code, r²SCAN single point, 3 runs (21 atoms, 48 k-points): 16 to 18 s each on 4 vCPUs (AMD EPYC), summing to 51 s.", "Our DFT code, r²SCAN single point with band energies, 4 runs (cell with vacuum): from 52 s (63 atoms, 12 k-points, bands at 29 k-points) to 2.0 min (126 atoms, 6 k-points, bands at 17 k-points) on 16 vCPUs (AMD EPYC), summing to 4.8 min.", "Our DFT code, r²SCAN single point with band energies, 2 runs (21 atoms, bands at 1 k-point): 12 s (24 k-points) and 13 s (36 k-points) on 4 vCPUs (AMD EPYC).", "Our DFT code, HSE06 single point with band energies (21 atoms, 24 k-points, bands at 3 k-points): 2.2 min on 16 vCPUs (AMD EPYC).", "Our DFT code, HSE06 single point, 3 runs (42 atoms, 6 k-points, cell with vacuum): 7.3 to 13 min each on 16 vCPUs (AMD EPYC), summing to 29 min.", "Our DFT code, HSE06 single point (84 atoms, 4 k-points, cell with vacuum): 2.4 h on 32 vCPUs (AMD EPYC).", "Together these used 95 vCPU-hours.", "These runs were for 4 cuts of its faces together."]}}